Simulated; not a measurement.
{"formula": "Pt5TlAs", "space_group": "P4/mmm", "property": "plasma frequency and Fermi velocity", "method": {"name": "r²SCAN", "program": "The DFT code and BoltzTraP2 26.3.1", "known_error": "In our tests on 28 metals, its plasma frequencies missed the measured ones by 13% in the median and were mostly too high, most of all in the magnets Fe and FeSn, at 1.7 and 2.6 times the measured."}, "notes": ["BoltzTraP2 interpolated the bands from 175 irreducible k-points. The sums over the Fermi surface are at 300 K, without spin–orbit coupling. The plasma frequency is Drude's, unscreened. All electrons are taken to have one mean free path λ, which isn't calculated. Correlations that make electrons heavier are left out."], "values": {"plasma_frequency_eV": 2.92, "rms_fermi_velocity_1e5_m_per_s": 5.69, "resistivity_times_mean_free_path_1e-16_ohm_m2": 37.8, "lowest_plasma_frequency_eV": 2.76, "highest_plasma_frequency_eV": 3.23, "resistivity_times_mean_free_path_along_best_axis_1e-16_ohm_m2": 30.0, "resistivity_times_mean_free_path_along_worst_axis_1e-16_ohm_m2": 43.5}, "structure": {"cell": {"a": 4.035, "c": 7.202}, "sites": [["Pt", "1a", 0, 0, 0], ["Pt", "4i", 0, 0.5, 0.2912], ["Tl", "1c", 0.5, 0.5, 0], ["As", "1b", 0, 0, 0.5]], "relaxed_in": "r²SCAN", "starting_structure": "a calculated one from the Materials Project"}, "ground_state": {"method": "r²SCAN", "program": "dft", "energy_above_hull_meV_per_atom": 35, "magnetic_order": "none"}, "notes_on_the_results": {"notes": ["The plasma frequency is 2.76 eV in the ab plane and 3.23 along c, with a root mean square of 2.92. On their own k-mesh, these sums have 0.17 states per eV and atom at the Fermi level.", "The resistivity times λ is 43.5 × 10⁻¹⁶ Ω m² in the ab plane and 30.0 along c, with a harmonic mean of 37.8."]}, "run_times": {"this_property": ["r²SCAN single point with band energies, 2 runs (7 atoms, 384 k-points): 14 s (bands at 75 k-points) and 17 s (bands at 175 k-points) on 4 vCPUs (AMD EPYC).", "r²SCAN single point with band energies (7 atoms, 384 k-points, bands at 320 k-points): 9 s on 16 vCPUs (AMD EPYC).", "BoltzTraP2, band interpolation and Boltzmann transport, 2 runs (7 atoms): 6 s (5 bands, 75 irreducible k-points) and 7 s (6 bands, 175 irreducible k-points) on 4 vCPUs (Intel Xeon).", "Together these used 5.3 vCPU-minutes."]}}